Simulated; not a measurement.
{"material": "Ti₃Pd₅ on 3C-SiC(110)", "family": "contacts to silicon carbide", "design": {"semiconductor": "3C-SiC", "face": "(110)", "contact": "Ti3Pd5"}, "name": "Ti₃Pd₅ on 3C-SiC(110)", "semiconductor": "3C-SiC", "semiconductor_face": "(110)", "contact": "Ti3Pd5", "contact_structure": "relaxed from COD 1522190", "contact_space_group": "P4/mmm", "spin": "none, so any magnetic order is left out", "terminating_element": null, "segregated_element": null, "method": "Periodic cells of alternating semiconductor and contact, each with two interfaces and its own orientation of the contact, which takes the strain. The learned potential PET-MAD chose each cell's endings and arrangement. Our DFT code then relaxed all but the semiconductor's middle in r²SCAN (PAW, 480 eV). A barrier joins r²SCAN's Fermi level to the bulk's HSE06 band edges through the electrostatic potential in that middle, with spin–orbit coupling in the valence edge. It and the interface energy are means of the cell's two interfaces. The interface energy is against the bulk semiconductor and the strained contact, whose strain energy is the learned potential's, at the chemical potentials given, which are in the middle of any range that is left free, and against the pure element for any added atoms. That with no reservoir has each cell at the potentials that favour it least, of those that the two crystals allow. A relaxation has settled once its forces are under 0.12 eV/Å and the next step promises under 0.03 eV, or once they are under 0.35 eV/Å and two steps have gained under 0.03 eV.", "check_against_measurements": {"summary": "This method failed its comparison with measurements on such contacts. Against 8 published barriers of cleanly laid or reacted contacts on bare 6H-SiC, it was 0.39 eV off (root mean square), and 0.18 eV too high on average. Seven more, on oxygen-covered 3C-SiC, were 0.71 eV too low. Over all 15, the difference between two contacts was 0.51 eV off, which is worse than the 0.41 eV of predicting none, and had the right sign in only 12 of 23 pairs that differ by 0.2 eV or more. Most compounds, and interface energies, are unchecked. The calculated gaps are 0.11 to 0.14 eV under the measured ones in Hara's thesis (Kyoto University). So these values are this method's, and aren't known to be a real contact's.", "properties": {}}, "notes": ["with one cell, the barrier is that of the arrangement found, and another search could give a different one", "every interface is clean and at 0 K; the search lets the outer 3 to 4 Å of each crystal mix, which for a reactive metal can take up most or all of the contact, as that may be only 11 Å thick", "the search is short and can miss the lowest arrangement, and the barriers have no image lowering or band bending", "the k-mesh is shifted to leave out the zone's centre, so states at a band's very edge aren't sampled; a negative barrier means that the Fermi level lies in the band, and its size is rough", "VASP supplied the band edges' small steps from the k-mesh to the true extrema, and the spin–orbit shift"], "electron_barrier_eV": 0.34, "hole_barrier_eV": 1.88, "hse06_band_gap_eV": 2.22, "interface_energy_J_per_m2": 2.13, "interface_energy_with_no_reservoir_J_per_m2": 2.59, "values_are": "means over the cells", "cells_without_a_result": 0, "barrier_standard_error_eV": 0.27, "barrier_standard_error_is": "from the 0.27 eV by which such a contact's cells usually scatter", "chemical_potentials_against_the_elements_eV": {"Si": -0.36, "C": -0.36, "Ti": -0.86, "Pd": -0.51}, "cells": [{"contact_face": "(001)", "contact_strains_percent": [5.1, -0.9], "area_angstrom2": 67.0, "formula": "C65Pd54Si67Ti36", "electron_barrier_eV": 0.34, "hole_barrier_eV": 1.88, "interface_energy_J_per_m2": 2.13, "k_mesh": [4, 4, 1], "largest_force_eV_per_angstrom": 0.115, "relaxation_settled": true, "thickest_mixed_layer_angstrom": 0.3, "contact_atoms": 90, "contact_atoms_over_3.6_angstrom_from_the_semiconductors": 66, "structure_from_the_learned_potential": {"lattice_angstrom": [[-6.157, 4.354, 0.0], [-3.079, -8.707, 0.0], [3.079, -0.02, 41.942]], "species": ["Pd", "Pd", "Pd", "Pd", "Pd", "Pd", "Pd", "Pd", "Pd", "Pd", "Pd", "Pd", "Ti", "Ti", "Ti", "Ti", "Ti", "Si", "Ti", "Si", "C", "C", "Si", "C", "Si", "C", "C", "Si", "Si", "C", "Si", "C", "Si", "Si", "Si", "C", "Si", "C", "C", "C", "C", "Si", "Si", "C", "C", "C", "Si", "Si", "Si", "Si", "C", "Si", "C", "Si", "C", "Si", "C", "Si", "C", "Si", "C", "Si", "C", "Si", "C", "Si", "C", "Si", "C", "Si", "C", "Si", "C", "Si", "C", "Si", "C", "Si", "C", "Si", "C", "Si", "C", "Si", "C", "Si", "C", "Si", "C", "Si", "C", "Si", "C", "Si", "C", "Si", "C", "Si", "C", "Si", "C", "Si", "C", "Si", "C", "Si", "C", "Si", "C", "Si", "C", "Si", "C", "Si", "C", "Si", "C", "Si", "C", "Si", "C", "Si", "C", "Si", "C", "Si", "C", "Si", "C", "C", "C", "Si", "Si", "Si", "Si", "C", "Si", "C", "C", "Si", "Si", "C", "C", "Si", "C", "Si", "C", "C", "Si", "Ti", "Ti", "Si", "Ti", "Ti", "Ti", "Ti", "Pd", "Pd", "Pd", "Pd", "Pd", "Pd", "Pd", "Pd", "Pd", "Pd", "Pd", "Pd", "Ti", "Ti", "Ti", "Ti", "Ti", "Ti", "Pd", "Pd", "Pd", "Pd", "Pd", "Pd", "Pd", "Pd", "Pd", "Pd", "Pd", "Pd", "Ti", "Ti", "Ti", "Ti", "Ti", "Ti", "Pd", "Pd", "Pd", "Pd", "Pd", "Pd", "Ti", "Ti", "Ti", "Ti", "Ti", "Ti", "Pd", "Pd", "Pd", "Pd", "Pd", "Pd", "Pd", "Pd", "Pd", "Pd", "Pd", "Pd", "Ti", "Ti", "Ti", "Ti", "Ti", "Ti"], "cartesian_positions_angstrom": [[-4.416, -5.439, -14.845], [-7.331, 0.183, -14.791], [-8.739, -4.32, -14.823], [-3.846, 1.677, -14.708], [-2.432, -1.19, -14.6], [-6.022, -2.98, -14.563], [-8.305, -1.927, -13.391], [-6.115, 2.103, -13.269], [-3.526, -3.408, -13.257], [-5.086, -0.561, -13.222], [-1.556, 1.088, -13.212], [-5.654, -5.139, -12.39], [-8.084, -4.391, -12.306], [-1.457, -4.043, -12.013], [-3.969, 1.374, -11.959], [-1.568, -1.001, -11.788], [-6.442, -2.21, -11.537], [-3.939, -1.883, -11.507], [-3.36, -6.468, -11.143], [-6.092, -4.413, -10.144], [-7.729, -3.272, -10.12], [-1.506, -3.133, -10.083], [-3.11, -4.179, -10.051], [-4.661, -3.083, -10.029], [-6.117, 0.045, -9.996], [-4.559, 1.068, -9.977], [-1.512, 0.975, -9.969], [-6.114, 4.226, -9.948], [-3.074, -0.041, -9.839], [-3.101, -5.448, -8.572], [-7.702, -2.176, -8.532], [-6.14, -5.432, -8.521], [-4.635, -6.561, -8.483], [-4.583, 2.156, -8.476], [-1.522, -2.184, -8.478], [-6.185, -1.072, -8.465], [-4.646, -2.144, -8.422], [-6.12, 3.215, -8.403], [-3.076, -1.133, -8.362], [-7.699, -3.255, -6.97], [-1.545, -3.279, -6.943], [-6.16, -4.351, -6.953], [-3.084, -4.361, -6.957], [-4.625, -3.276, -6.933], [-4.611, -7.615, -6.923], [-4.605, 1.084, -6.921], [-6.161, 0.008, -6.916], [-9.228, -4.353, -6.911], [-3.071, 0.0, -6.876], [-4.617, -2.183, -5.38], [-6.162, -5.436, -5.406], [-4.619, 2.178, -5.383], [-6.154, -1.093, -5.392], [-1.541, -2.184, -5.387], [-3.078, -5.442, -5.409], [-4.619, -6.524, -5.385], [-3.077, -1.098, -5.368], [-7.694, -2.177, -5.398], [-6.159, 3.265, -5.385], [-3.079, 0.0, -3.848], [-4.618, -3.265, -3.848], [-6.157, -4.354, -3.848], [-4.618, 1.088, -3.848], [0.0, 0.0, -3.848], [-1.539, -3.265, -3.848], [-3.079, -4.354, -3.848], [-1.539, 1.088, -3.848], [-6.157, 0.0, -3.848], [-7.696, -3.265, -3.848], [-4.618, -6.531, -2.309], [-3.079, -1.088, -2.309], [-4.618, -2.177, -2.309], [-6.157, -5.442, -2.309], [-7.696, -2.177, -2.309], [-6.157, 3.265, -2.309], [-1.539, -2.177, -2.309], [-3.079, -5.442, -2.309], [-4.618, 2.177, -2.309], [-6.157, -1.088, -2.309], [-3.079, -4.354, -0.77], [-1.539, 1.088, -0.77], [-3.079, 0.0, -0.77], [-4.618, -3.265, -0.77], [-6.157, 0.0, -0.77], [-7.696, -3.265, -0.77], [0.0, 0.0, -0.77], [-1.539, -3.265, -0.77], [-6.157, -4.354, -0.77], [-4.618, 1.088, -0.77], [-1.539, -2.177, 0.77], [-3.079, -5.442, 0.77], [-4.618, -6.531, 0.77], [-3.079, -1.088, 0.77], [-4.618, 2.177, 0.77], [-6.157, -1.088, 0.77], [-7.696, -2.177, 0.77], [-6.157, 3.265, 0.77], [-4.618, -2.177, 0.77], [-6.157, -5.442, 0.77], [0.0, 0.0, 2.309], [-1.539, -3.265, 2.309], [-3.079, -4.354, 2.309], [-1.539, 1.088, 2.309], [-6.157, -4.354, 2.309], [-4.618, 1.088, 2.309], [-6.157, 0.0, 2.309], [-7.696, -3.265, 2.309], [-3.079, 0.0, 2.309], [-4.618, -3.265, 2.309], [-7.696, -2.177, 3.848], [-6.157, 3.265, 3.848], [-1.539, -2.177, 3.848], [-3.079, -5.442, 3.848], [-4.618, -2.177, 3.848], [-6.157, -5.442, 3.848], [-4.618, 2.177, 3.848], [-6.157, -1.088, 3.848], [-4.618, -6.531, 3.848], [-3.079, -1.088, 3.848], [-6.162, -0.01, 5.406], [-7.688, -3.261, 5.386], [0.006, 0.006, 5.348], [-1.547, -3.28, 5.39], [-3.083, 0.008, 5.377], [-4.62, -3.255, 5.424], [-6.149, -4.353, 5.374], [-4.624, 1.074, 5.399], [-3.082, -4.355, 5.404], [-1.529, 1.086, 5.384], [-6.156, 3.22, 6.826], [-6.121, -5.49, 6.865], [-1.567, -2.149, 6.88], [-4.601, 2.167, 6.937], [-7.714, -2.206, 6.945], [-4.587, -6.551, 6.94], [-3.104, -1.076, 6.921], [-4.621, -2.178, 6.99], [-3.064, -5.433, 6.978], [-6.177, -1.096, 7.022], [-6.154, 4.31, 8.304], [-6.117, -4.48, 8.411], [-7.672, -3.378, 8.432], [-4.563, -7.646, 8.437], [-3.04, 0.035, 8.456], [-1.581, -3.089, 8.486], [-6.188, 0.168, 8.502], [-4.584, 1.211, 8.54], [-4.65, -3.271, 8.583], [-3.016, -4.411, 8.602], [-6.438, -2.115, 9.605], [-3.366, -2.218, 10.022], [-0.859, -1.896, 9.955], [-7.728, -5.361, 10.252], [-3.977, -7.324, 10.416], [-4.544, 0.303, 10.469], [-5.014, -4.397, 10.769], [-2.583, -5.134, 10.851], [-7.725, -3.271, 11.673], [-1.986, -0.57, 11.678], [-6.611, 0.947, 11.721], [-3.043, 2.092, 11.734], [-5.246, -1.938, 11.858], [-2.95, -2.973, 13.027], [-5.503, 3.154, 13.065], [-3.855, -7.032, 13.172], [-5.667, -4.329, 13.286], [-4.245, 0.159, 13.248], [-7.505, -1.087, 13.307], [-3.447, -4.921, 14.704], [-7.952, -3.428, 14.568], [-3.414, 2.282, 14.59], [-1.845, -0.556, 14.423], [-6.473, 0.948, 14.522], [-4.966, -2.049, 14.594], [-2.572, -2.688, 15.799], [-7.104, -1.242, 15.965], [-5.811, -4.243, 15.987], [-4.248, -7.133, 15.881], [-5.728, 3.154, 15.822], [-4.155, 0.062, 15.926], [-3.372, -4.918, 17.412], [-8.096, -3.358, 17.446], [-3.497, 2.282, 17.444], [-1.844, -0.568, 17.439], [-6.403, 0.97, 17.42], [-4.855, -2.148, 17.456], [-2.536, -2.771, 18.59], [-7.152, -1.293, 18.674], [-5.759, -4.225, 18.709], [-4.27, -7.035, 18.638], [-5.694, 3.146, 18.63], [-4.2, 0.074, 18.636], [-3.206, -4.887, 20.202], [-8.355, -3.343, 20.203], [-3.541, 2.138, 20.203], [-1.846, -0.582, 20.202], [-6.503, 1.06, 20.2], [-4.577, -2.184, 20.202], [-2.535, -2.777, 21.806], [-7.145, -1.303, 21.724], [-5.755, -4.232, 21.692], [-4.27, -7.038, 21.765], [-5.694, 3.142, 21.771], [-4.202, 0.07, 21.763], [-3.358, -4.928, 22.993], [-8.093, -3.365, 22.963], [-3.502, 2.279, 22.963], [-1.848, -0.574, 22.965], [-6.406, 0.964, 22.983], [-4.848, -2.155, 22.947], [-2.57, -2.696, 24.607], [-7.091, -1.253, 24.44], [-5.796, -4.25, 24.418], [-4.249, -7.14, 24.524], [-5.733, 3.146, 24.583], [-4.154, 0.056, 24.476], [-3.438, -4.935, 25.698], [-7.946, -3.44, 25.828], [-3.416, 2.277, 25.809], [-1.847, -0.562, 25.977], [-6.475, 0.938, 25.878], [-4.957, -2.058, 25.81]]}, "structure_relaxed_in_r2scan": {"lattice_angstrom": [[-6.157, 4.354, 0.0], [-3.079, -8.707, 0.0], [3.074, 0.006, 41.9]], "species": ["Pd", "Pd", "Pd", "Pd", "Pd", "Pd", "Pd", "Pd", "Pd", "Pd", "Pd", "Pd", "Ti", "Ti", "Ti", "Ti", "Ti", "Si", "Ti", "Si", "C", "C", "Si", "C", "Si", "C", "C", "Si", "Si", "C", "Si", "C", "Si", "Si", "Si", "C", "Si", "C", "C", "C", "C", "Si", "Si", "C", "C", "C", "Si", "Si", "Si", "Si", "C", "Si", "C", "Si", "C", "Si", "C", "Si", "C", "Si", "C", "Si", "C", "Si", "C", "Si", "C", "Si", "C", "Si", "C", "Si", "C", "Si", "C", "Si", "C", "Si", "C", "Si", "C", "Si", "C", "Si", "C", "Si", "C", "Si", "C", "Si", "C", "Si", "C", "Si", "C", "Si", "C", "Si", "C", "Si", "C", "Si", "C", "Si", "C", "Si", "C", "Si", "C", "Si", "C", "Si", "C", "Si", "C", "Si", "C", "Si", "C", "Si", "C", "Si", "C", "Si", "C", "Si", "C", "Si", "C", "C", "C", "Si", "Si", "Si", "Si", "C", "Si", "C", "C", "Si", "Si", "C", "C", "Si", "C", "Si", "C", "C", "Si", "Ti", "Ti", "Si", "Ti", "Ti", "Ti", "Ti", "Pd", "Pd", "Pd", "Pd", "Pd", "Pd", "Pd", "Pd", "Pd", "Pd", "Pd", "Pd", "Ti", "Ti", "Ti", "Ti", "Ti", "Ti", "Pd", "Pd", "Pd", "Pd", "Pd", "Pd", "Pd", "Pd", "Pd", "Pd", "Pd", "Pd", "Ti", "Ti", "Ti", "Ti", "Ti", "Ti", "Pd", "Pd", "Pd", "Pd", "Pd", "Pd", "Ti", "Ti", "Ti", "Ti", "Ti", "Ti", "Pd", "Pd", "Pd", "Pd", "Pd", "Pd", "Pd", "Pd", "Pd", "Pd", "Pd", "Pd", "Ti", "Ti", "Ti", "Ti", "Ti", "Ti"], "cartesian_positions_angstrom": [[-4.338, -5.476, -14.808], [-7.348, 0.213, -14.781], [-8.709, -4.324, -14.803], [-3.841, 1.632, -14.672], [-2.438, -1.208, -14.601], [-5.922, -3.008, -14.604], [-8.191, -1.979, -13.396], [-6.125, 2.126, -13.265], [-3.491, -3.404, -13.255], [-5.13, -0.57, -13.204], [-1.548, 1.025, -13.19], [-5.659, -5.193, -12.392], [-8.05, -4.396, -12.244], [-1.463, -4.068, -12.03], [-4.008, 1.387, -11.942], [-1.566, -1.065, -11.743], [-6.489, -2.176, -11.494], [-3.95, -1.92, -11.514], [-3.425, -6.444, -11.202], [-6.076, -4.425, -10.16], [-7.734, -3.294, -10.123], [-1.506, -3.103, -10.083], [-3.088, -4.184, -10.057], [-4.641, -3.08, -10.034], [-6.136, 0.073, -9.995], [-4.56, 1.062, -9.963], [-1.518, 0.955, -9.972], [-6.13, 4.222, -9.941], [-3.08, -0.048, -9.844], [-3.099, -5.448, -8.56], [-7.708, -2.184, -8.545], [-6.139, -5.428, -8.522], [-4.638, -6.564, -8.491], [-4.586, 2.165, -8.476], [-1.52, -2.18, -8.475], [-6.182, -1.081, -8.472], [-4.638, -2.141, -8.424], [-6.12, 3.222, -8.391], [-3.075, -1.121, -8.353], [-7.699, -3.256, -6.965], [-1.55, -3.279, -6.935], [-6.161, -4.353, -6.956], [-3.089, -4.364, -6.962], [-4.628, -3.274, -6.931], [-4.614, -7.618, -6.922], [-4.613, 1.088, -6.919], [-6.166, 0.005, -6.927], [-9.227, -4.354, -6.909], [-3.078, 0.006, -6.875], [-4.622, -2.182, -5.385], [-6.163, -5.438, -5.402], [-4.621, 2.178, -5.386], [-6.158, -1.09, -5.391], [-1.545, -2.182, -5.39], [-3.082, -5.44, -5.405], [-4.62, -6.526, -5.39], [-3.082, -1.096, -5.366], [-7.698, -2.176, -5.404], [-6.161, 3.263, -5.377], [-3.079, 0.0, -3.848], [-4.618, -3.265, -3.848], [-6.157, -4.354, -3.848], [-4.618, 1.088, -3.848], [0.0, 0.0, -3.848], [-1.539, -3.265, -3.848], [-3.079, -4.354, -3.848], [-1.539, 1.088, -3.848], [-6.157, 0.0, -3.848], [-7.696, -3.265, -3.848], [-4.618, -6.531, -2.309], [-3.079, -1.088, -2.309], [-4.618, -2.177, -2.309], [-6.157, -5.442, -2.309], [-7.696, -2.177, -2.309], [-6.157, 3.265, -2.309], [-1.539, -2.177, -2.309], [-3.079, -5.442, -2.309], [-4.618, 2.177, -2.309], [-6.157, -1.088, -2.309], [-3.079, -4.354, -0.77], [-1.539, 1.088, -0.77], [-3.079, 0.0, -0.77], [-4.618, -3.265, -0.77], [-6.157, 0.0, -0.77], [-7.696, -3.265, -0.77], [0.0, 0.0, -0.77], [-1.539, -3.265, -0.77], [-6.157, -4.354, -0.77], [-4.618, 1.088, -0.77], [-1.539, -2.177, 0.77], [-3.079, -5.442, 0.77], [-4.618, -6.531, 0.77], [-3.079, -1.088, 0.77], [-4.618, 2.177, 0.77], [-6.157, -1.088, 0.77], [-7.696, -2.177, 0.77], [-6.157, 3.265, 0.77], [-4.618, -2.177, 0.77], [-6.157, -5.442, 0.77], [0.0, 0.0, 2.309], [-1.539, -3.265, 2.309], [-3.079, -4.354, 2.309], [-1.539, 1.088, 2.309], [-6.157, -4.354, 2.309], [-4.618, 1.088, 2.309], [-6.157, 0.0, 2.309], [-7.696, -3.265, 2.309], [-3.079, 0.0, 2.309], [-4.618, -3.265, 2.309], [-7.696, -2.177, 3.848], [-6.157, 3.265, 3.848], [-1.539, -2.177, 3.848], [-3.079, -5.442, 3.848], [-4.618, -2.177, 3.848], [-6.157, -5.442, 3.848], [-4.618, 2.177, 3.848], [-6.157, -1.088, 3.848], [-4.618, -6.531, 3.848], [-3.079, -1.088, 3.848], [-6.163, -0.012, 5.412], [-7.686, -3.261, 5.385], [0.005, 0.012, 5.347], [-1.546, -3.276, 5.39], [-3.087, 0.008, 5.384], [-4.618, -3.249, 5.423], [-6.142, -4.351, 5.376], [-4.626, 1.078, 5.397], [-3.082, -4.352, 5.41], [-1.53, 1.089, 5.382], [-6.157, 3.234, 6.822], [-6.123, -5.483, 6.858], [-1.563, -2.14, 6.884], [-4.602, 2.175, 6.938], [-7.715, -2.207, 6.952], [-4.587, -6.539, 6.938], [-3.104, -1.075, 6.931], [-4.628, -2.18, 7.003], [-3.06, -5.426, 6.982], [-6.177, -1.091, 7.015], [-6.162, 4.309, 8.311], [-6.135, -4.48, 8.406], [-7.68, -3.392, 8.435], [-4.565, -7.642, 8.427], [-3.061, 0.072, 8.459], [-1.565, -3.08, 8.495], [-6.169, 0.169, 8.514], [-4.588, 1.25, 8.545], [-4.659, -3.287, 8.585], [-3.004, -4.419, 8.619], [-6.514, -2.089, 9.671], [-3.415, -2.178, 9.971], [-0.876, -1.922, 9.976], [-7.729, -5.416, 10.212], [-4.017, -7.315, 10.408], [-4.55, 0.287, 10.494], [-4.979, -4.394, 10.711], [-2.586, -5.187, 10.854], [-7.715, -3.323, 11.659], [-2.05, -0.567, 11.672], [-6.575, 0.957, 11.725], [-3.054, 2.127, 11.733], [-5.122, -1.976, 11.865], [-2.851, -2.999, 13.076], [-5.519, 3.15, 13.074], [-3.849, -7.069, 13.143], [-5.638, -4.323, 13.273], [-4.274, 0.214, 13.25], [-7.426, -1.115, 13.278], [-3.433, -4.946, 14.666], [-7.935, -3.452, 14.538], [-3.393, 2.292, 14.576], [-1.859, -0.592, 14.406], [-6.487, 0.945, 14.544], [-4.966, -2.019, 14.572], [-2.622, -2.736, 15.828], [-7.164, -1.234, 15.957], [-5.746, -4.207, 15.965], [-4.223, -7.195, 15.865], [-5.715, 3.136, 15.832], [-4.136, 0.1, 15.933], [-3.402, -4.961, 17.407], [-8.036, -3.388, 17.446], [-3.455, 2.328, 17.444], [-1.857, -0.643, 17.447], [-6.428, 0.946, 17.44], [-4.909, -2.065, 17.476], [-2.568, -2.825, 18.631], [-7.212, -1.258, 18.677], [-5.76, -4.189, 18.649], [-4.232, -7.124, 18.576], [-5.679, 3.128, 18.614], [-4.176, 0.119, 18.644], [-3.597, -4.998, 20.187], [-8.327, -3.338, 20.187], [-3.27, 2.216, 20.187], [-1.853, -0.602, 20.187], [-6.363, 1.09, 20.188], [-4.652, -2.159, 20.187], [-2.567, -2.828, 21.743], [-7.213, -1.256, 21.697], [-5.759, -4.188, 21.724], [-4.232, -7.126, 21.798], [-5.678, 3.128, 21.758], [-4.174, 0.118, 21.73], [-3.4, -4.964, 22.967], [-8.036, -3.388, 22.928], [-3.456, 2.329, 22.929], [-1.855, -0.646, 22.926], [-6.426, 0.947, 22.934], [-4.907, -2.064, 22.896], [-2.622, -2.738, 24.545], [-7.16, -1.235, 24.415], [-5.743, -4.206, 24.406], [-4.226, -7.196, 24.508], [-5.715, 3.136, 24.541], [-4.134, 0.1, 24.438], [-3.431, -4.948, 25.706], [-7.933, -3.453, 25.834], [-3.392, 2.294, 25.796], [-1.859, -0.592, 25.966], [-6.487, 0.946, 25.828], [-4.964, -2.018, 25.8]]}}], "notes_on_the_results": {"notes": ["the search could add or remove atoms at the chemical potentials given, as if from a reservoir, and the interface energy includes what that gained; had the two crystals been their only source, with pure elements left over, the same cells would give 2.59 J/m², or less if those elements reacted in turn"]}, "run_times": ["structure search with the learned potential PET-MAD (222 atoms): 1,034 s on 16 vCPUs (AMD EPYC).", "r²SCAN relaxation in our DFT code (222 atoms): 483 s on 16 vCPUs (Intel Xeon).", "r²SCAN single point in our DFT code (222 atoms): 3,990 s on 16 vCPUs (Intel Xeon)."]}